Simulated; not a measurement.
{"formula": "RbAuI2Br2", "space_group": "P2_1/c", "property": "electric field gradients and quadrupole couplings", "method": {"name": "r²SCAN+rVV10", "program": "dft", "known_error": "These runs use's own PAW data, which differ from the ground state's."}, "notes": ["The gradients are for atoms at rest. Vzz is the tensor's principal value of largest size. A coupling is the size of eQVzz/h, for the isotope's tabulated quadrupole moment Q (Stone, IAEA, INDC(NDS)-0833, 2021).", "Spin–orbit coupling is left out, which can move the gradients at and beside Au and I. In our tests it moved some heavy elements' by next to nothing, and Bi's in Bi₂Se₃ by over half.", "The remaining notes are on the crystal's structure and ground state.", "In our tests on compounds of Rh, Ir, Pd, Pt or Au with oxygen or a halogen, the gap in r²SCAN+rVV10 was typically 30 to 50% narrower than HSE06's, which may itself be too wide.", "With spin–orbit coupling a gap in r²SCAN+rVV10 is usually too narrow, so it needn't be nearer the real one than the gap without."], "structure": {"cell": {"a": 7.464, "b": 6.369, "c": 10.419, "beta": 120.15}, "sites": [["Rb", "2a", 0, 0, 0], ["Au", "2d", 0.5, 0, 0.5], ["I", "4e", 0.4521, 0.1776, 0.8228], ["Br", "4e", 0.1208, 0.5328, 0.8769]], "relaxed_in": "r²SCAN+rVV10", "starting_structure": "a calculated one, made by putting other elements into a structure from the Materials Project or the Crystallography Open Database and relaxing it with the learned potential PET-OMat"}, "values": {"sites": {"Rb": {"Vzz_1e21_V_per_m2": 2.26, "asymmetry": 0.7, "isotope": "87Rb", "quadrupole_coupling_size_MHz": 7.3, "highest_NQR_line_MHz": 3.93}, "Au": {"Vzz_1e21_V_per_m2": 8.43, "asymmetry": 0.35, "Vzz_axis": "at 90° to its shortest bond (to Br)", "isotope": "197Au", "quadrupole_coupling_size_MHz": 112, "highest_NQR_line_MHz": 56.9}, "I": {"Vzz_1e21_V_per_m2": 82.3, "asymmetry": 0.12, "isotope": "127I", "quadrupole_coupling_size_MHz": 1368, "highest_NQR_line_MHz": 409}, "Br": {"Vzz_1e21_V_per_m2": 56.6, "asymmetry": 0.11, "isotope": "79Br", "quadrupole_coupling_size_MHz": 422, "highest_NQR_line_MHz": 212}}}, "ground_state": {"method": "r²SCAN+rVV10", "program": "dft", "energy_above_hull_meV_per_atom": 0, "magnetic_order": "none"}, "notes_on_the_results": {"notes": ["By Löwdin's projections in the DFT code, Au's d orbitals hold 9.45 electrons, and dxy + dx²−y² − (dxz + dyz)/2 − dz² is −0.42, with z along the axis of Vzz. These counts move charge from anions to cations, so they compare only between sites with like neighbours, and to about 0.03 electron. A positive imbalance makes Vzz more positive, but uneven p orbitals, which aren't counted, often outweigh it.", "The gradient at Au is less sure than the known error says. Those of linear gold(I) were 11 to 38% too small, and those of square-planar gold(III) up to 1.9 mm/s off, most of all where the measured one is near zero."]}, "run_times": {"this_property": ["r²SCAN+rVV10 single point with electric field gradients (12 atoms, 90 k-points): 30 s on 4 vCPUs (Intel Xeon).", "r²SCAN+rVV10 single point (12 atoms, 90 k-points): 16 s on 16 vCPUs (Intel Xeon).", "Together these used 6.3 vCPU-minutes."]}}